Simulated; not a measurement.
{"formula": "Y2FeAl8", "space_group": "P4/mmm", "property": "relaxed structure and formation energy", "method": {"name": "r²SCAN", "program": "dft", "known_error": "On magnetic metals in our tests, it missed measured formation enthalpies by 0.08 eV per atom and volumes by 2% on average. Its competing phases and elements may have used any of our builds. Put on one zero, their energies agreed within 0.13 meV per atom in nine of ten, but about one magnetic run in fifty ended in another state."}, "notes": ["A learned potential took the relaxation's first steps, and DFT finished it. No distortion of lower symmetry was looked for, except any that an order of spins or orbitals brings, so the crystal may be unstable against one.", "The hull is built from a list of measured and predicted phases of these elements, in the same method. Most of those were relaxed by a learned potential and then loosely by DFT, which in a few left the potential's cell as it was.", "In our tests the cohesive energies of 22 transition metals missed by 0.4 eV per atom on average, and a compound carries its elements' errors in proportion.", "The states at the Fermi level are averaged over about 0.1 eV.", "A label such as Al1 counts that element's sites, in the structure's order.", "The formation energy is relative to hcp Y (ferromagnetic in r²SCAN, unlike the real metal; the moments lower that metal by about 40 meV per Y atom), ferromagnetic bcc Fe and fcc Al.", "Our list of phases has no other structure of this formula, so none was compared.", "r²SCAN puts the magnetic metals Cr, Fe and Co too low in energy beside many of their compounds, so one that has been made can seem unstable, most of all where that element is among its competing phases. In our tests, the formation energies of CoSb, Co₂P, Zr₂Co, HfCo₂, FeGe, FeSi and Cr₃Si lay about 0.1 to 0.2 eV per atom above measured ones, but those of Pt's alloys with Cr or Fe (CrPt₃, FePt, FePt₃ and Fe₃Pt) lay about as far below.", "r²SCAN can give a metal moments that are too large, or that the real one lacks, and can choose the wrong order."], "values": {"formation_energy_eV_per_atom": -0.383, "energy_above_hull_meV_per_atom": 36, "cohesive_energy_eV_per_atom": 4.17, "band_gap_eV": 0.0, "states_at_fermi_level_per_eV_per_atom": 0.29, "unenhanced_sommerfeld_coefficient_mJ_per_K2_per_mol_of_atoms": 0.69, "density_g_per_cm3": 3.76, "volume_Å3_per_atom": 18.06, "magnetic_order": "antiferromagnetic", "kind_of_order_is_decided_in_this_method": true, "net_moment_μB_per_formula_unit": 0.0, "dimensions_of_bonding": 3, "is_polar": false, "nearest_neighbours_Å": {"Fe–Al": 2.48, "Al–Al": 2.6, "Y–Al": 2.98}, "neighbours": {"Y": "12 Al (4 at 2.98, 4 at 3.00 and 4 at 3.01 Å)", "Fe": "8 Al at 2.48 Å [cube]", "Al1": "8 Al (4 at 2.98 and 4 at 3.01 Å) and 4 Y at 3.01 Å [cuboctahedron]", "Al2": "4 Y at 2.98 Å and 8 Al (4 at 3.00 and 4 at 3.01 Å) [cuboctahedron]", "Al3": "2 Fe at 2.48 Å, 7 Al (1 at 2.60, 4 at 2.98 and 2 at 3.00 Å) and 2 Y at 3.00 Å"}, "shortest_distances_of_other_pairs_Å": {"Y–Fe": 3.43}, "lowest_mixture_of_other_formulas": [{"formula": "YAl3", "space_group": "P6_3/mmc", "share_of_atoms": 0.606, "formation_energy_eV_per_atom": -0.468, "structure_is_from": "the Materials Project"}, {"formula": "YFe3Al9", "space_group": "C2/m", "share_of_atoms": 0.394, "formation_energy_eV_per_atom": -0.344, "structure_is_from": "the Materials Project"}], "energy_above_that_mixture_meV_per_atom": 36}, "structure": {"cell": {"a": 4.221, "c": 11.155}, "sites": [["Y", "2g", 0, 0, 0.3077], ["Fe", "1a", 0, 0, 0], ["Al", "2e", 0, 0.5, 0.5], ["Al", "2h", 0.5, 0.5, 0.308], ["Al", "4i", 0, 0.5, 0.1165]], "relaxed_in": "r²SCAN", "before_relaxation": {"source": "a calculated one from the Alexandria database", "space_group": "P4/mmm", "cell": {"a": 4.215, "c": 11.247}, "sites": [["Y", "2g", 0, 0, 0.3062], ["Fe", "1a", 0, 0, 0], ["Al", "2e", 0, 0.5, 0.5], ["Al", "2h", 0.5, 0.5, 0.3083], ["Al", "4i", 0, 0.5, 0.1142]]}}, "notes_on_the_results": {"notes": ["The relaxed crystal is itself among the listed phases, one from Alexandria."]}, "run_times": {"relaxation_and_ground_state": ["The learned potential PET-OMat, first guess at the structure, which DFT may not use (11 atoms): 7 s on 4 vCPUs (Intel Xeon).", "r²SCAN single point, 7 runs (11 atoms): from 5 s (256 k-points, light settings) to 19 s (200 k-points, spin-polarised, light settings) on 4 vCPUs, summing to 68 s.", "r²SCAN single point, 4 runs (22 atoms, spin-polarised): from 5 s (100 k-points, light settings) to 12 s (243 k-points) on 16 vCPUs (AMD EPYC), summing to 38 s.", "r²SCAN relaxation, 4 runs (11 atoms): from 12 s (432 k-points, 3 steps) to 56 s (196 k-points, spin-polarised, 9 steps) on 4 vCPUs, summing to 1.8 min.", "r²SCAN relaxation (22 atoms, 100 k-points, spin-polarised, 6 steps): 4 s on one H100 GPU.", "r²SCAN relaxation, 3 runs (11 atoms, 196 k-points, spin-polarised): from 9 s to 34 s (both of those: 6 steps) on 16 vCPUs (AMD EPYC), summing to 62 s.", "r²SCAN single point with band energies (22 atoms, 243 k-points, bands at 60 k-points, spin-polarised): 21 s on 16 vCPUs (AMD EPYC).", "Together these used 44 vCPU-minutes and 4 s of an H100."]}}